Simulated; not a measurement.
{"material": "amorphous SiO₂/largely crystalline HfO₂ with an oxide layer of 50% Sc and 50% Y", "family": "dipole layers between amorphous silica and largely crystalline hafnia", "design": {"dopant": "Y", "codopant": "Sc", "share": 50}, "added_cations_1e14_per_cm2": {"Sc": 3.63, "Y": 3.63}, "method": "Learned potentials made this structure. NEP89 quenched the two films, and PET-MAD relaxed them, and then, with every mass set to 25 u, melted the middle of the stack at 5000 K, held it at 3200 K for 4.5 ps, cooled it to 1400 K in 9 ps and then to 100 K, and relaxed it. r²SCAN at 500 eV (PAW, Γ point, dipole correction) then relaxed it for up to 12 steps, towards 0.12 eV/Å. Atoms tagged 0 stayed where the potentials put them, and those tagged 2 moved as one body. The undoped stacks' and crystalline oxides' values were calculated beforehand in the DFT code, with the same PAW files. A threshold shift is the vacuum step of a blank, which is the same stack with a layer of HfO₂, less this stack's.", "check_against_measurements": "This method missed its check: for six elements, differences between mean shifts were 0.32 V off, where 0.25 was allowed and predicting no change gives 0.44. That supports a large change's direction, and not its size. The other quantities are unchecked. Measured with Sc alone, in other stacks: −0.05 V for a whole film of its oxide, with fixed charge taken out (Adachi et al., ECS Transactions 11(4), 157, 2007). Measured with Y alone, in other stacks: −0.14 V for 0.1 nm of its oxide, and −0.22 V for 0.7 nm (Zheng et al., IEEE Transactions on Electron Devices, 2022).", "limits": "There is no silicon channel, gate metal or fixed charge, and the layer was put at the interface by hand. The potentials have no explicit long-range electrostatics. PET-MAD's energies favour large dipoles more than r²SCAN's do, so it probably exaggerates differences between layers. The slab's free faces can set its gap. The melt's height is fixed by an assumed volume for each oxide, which the added thickness mostly repeats.", "note": "This is one small glass. Its step scatters from glass to glass by 0.6 to 1.2 V, depending on the layer, so only the mean of many is a prediction. A state's shares are as the DFT code divides it among the atoms, and another division would give other shares.", "zero_of_the_shifts": "The blank only adds HfO₂ to HfO₂, which should shift nothing, yet its vacuum step lies 0.26 ± 0.05 V from that of the stack with no layer, for an unknown cause. So the zero of these shifts is unsure by about that much, and those from the blank were mostly more negative than the measured ones.", "threshold_shift_of_all_cells_V": {"mean": -0.287, "standard_error": 0.081, "cells": 128, "mean_from_the_stack_with_no_layer": -0.023}, "r2SCAN": {"vacuum_step_hafnia_less_silica_eV": -0.819, "slab_gap_eV": 4.206, "highest_filled_state_shares": {"O": 0.95, "Si": 0.0, "Hf": 0.04, "Sc": 0.01, "Y": 0.0}, "lowest_empty_state_shares": {"O": 0.33, "Si": 0.02, "Hf": 0.03, "Sc": 0.61, "Y": 0.02}, "threshold_shift_V": 0.045, "largest_force_left_eV_per_angstrom": 0.212, "dopants": {"Sc": {"effective_coordination_number": 4.3, "oxygen_bond_angstrom": 2.033, "share_of_its_oxygens_on_Si": 0.42, "share_of_its_oxygens_on_Hf": 0.63}, "Y": {"effective_coordination_number": 5.57, "oxygen_bond_angstrom": 2.283, "share_of_its_oxygens_on_Si": 0.36, "share_of_its_oxygens_on_Hf": 0.68}}, "Si_O_Si_bridges": 42, "oxygens_on_one_Si": 12, "O_O_bonds": 0}, "structure_from_the_learned_potentials": {"cell_angstrom": [10.5, 10.5, 29.0], "elements": "O O O O O O Si O O O O Si O Si O O O O O O Si Si O O O Si O O Si Si O O Si O O O Si Si O O O Si O Si O Si O O O O O Si Si Si O O Si Si O Si O Si O Si O O O Si O O O Si O O O Hf O O O Hf Hf Hf O O O Hf Hf O O O O O O O O O O O Hf O O Hf O Hf O Hf O O Hf Hf O O Hf O O Hf Hf Hf O O O O O Hf Hf Hf O O O O O O Hf O O O Hf Hf O O Hf Hf O O O O O Sc O Sc Sc O O O O Y O Sc Y Y Y O O O", "tags": "10001101011011010100010001101011110100110100101110011000110110110010001012112222121121221212222111111221211221212112211222212111121221121112221211111111111111111111", "positions_angstrom": [[0.189, 5.898, 13.28], [0.661, 9.747, 8.432], [6.392, 0.08, 6.167], [7.056, 6.276, 8.057], [1.116, 0.865, 13.617], [6.582, 4.588, 10.024], [3.548, 4.322, 8.679], [1.934, 4.031, 17.504], [1.014, 5.761, 5.809], [2.577, 8.54, 10.358], [9.246, 9.231, 12.479], [2.032, 4.522, 6.108], [4.365, 7.138, 11.693], [6.54, 9.456, 10.2], [0.21, 8.219, 6.314], [8.685, 2.235, 9.755], [8.786, 9.761, 7.157], [3.625, 5.372, 9.891], [6.623, 9.384, 8.581], [3.448, 2.837, 9.326], [7.683, 5.137, 8.988], [3.861, 8.675, 11.402], [4.848, 4.446, 7.71], [6.923, 8.059, 6.232], [3.56, 4.6, 5.456], [10.25, 6.346, 9.824], [4.982, 4.538, 12.072], [0.083, 6.417, 8.22], [1.755, 9.803, 9.665], [8.781, 2.547, 8.181], [7.156, 8.31, 11.216], [2.59, 5.332, 12.364], [2.28, 2.854, 16.457], [3.637, 9.455, 12.808], [0.452, 0.403, 6.054], [0.749, 3.482, 12.751], [10.4, 6.648, 6.61], [6.131, 1.59, 6.734], [0.641, 5.242, 10.643], [7.666, 7.503, 13.789], [1.228, 3.154, 5.659], [1.017, 5.025, 12.201], [7.602, 1.926, 7.294], [0.953, 1.858, 6.62], [10.424, 7.746, 10.619], [5.069, 4.354, 6.103], [8.73, 5.877, 9.981], [4.989, 9.474, 10.583], [6.675, 2.541, 11.541], [2.431, 1.623, 7.23], [10.278, 2.245, 7.674], [1.648, 2.374, 13.592], [7.984, 1.64, 11.112], [3.51, 1.493, 8.422], [5.62, 2.829, 5.782], [5.017, 1.381, 7.888], [7.692, 8.693, 12.716], [6.529, 4.137, 11.587], [8.871, 6.285, 6.124], [3.893, 5.618, 11.461], [0.767, 10.187, 10.917], [7.275, 6.494, 6.465], [7.085, 9.988, 13.493], [0.169, 8.902, 11.741], [2.263, 4.556, 7.72], [8.531, 4.134, 8.049], [7.342, 0.266, 10.605], [10.399, 9.663, 6.986], [6.222, 5.468, 5.71], [3.064, 0.186, 9.231], [3.203, 2.49, 13.349], [7.186, 9.444, 7.046], [9.084, 2.436, 15.072], [4.051, 10.246, 23.532], [5.939, 1.393, 17.827], [9.124, 7.859, 19.463], [9.287, 2.599, 21.53], [7.547, 7.805, 23.486], [7.553, 10.248, 23.534], [5.798, 3.846, 23.114], [5.726, 2.768, 19.333], [7.549, 1.188, 22.009], [0.427, 9.859, 15.644], [7.585, 1.353, 19.841], [4.048, 2.553, 23.481], [0.443, 0.024, 17.516], [4.053, 6.433, 22.008], [9.3, 0.069, 21.72], [5.942, 6.529, 17.793], [4.047, 4.996, 23.54], [9.491, 9.292, 18.127], [2.293, 2.592, 21.529], [0.553, 4.992, 23.544], [9.295, 7.846, 21.528], [5.802, 0.07, 21.717], [5.857, 9.393, 17.565], [1.943, 9.506, 18.308], [1.3, 2.941, 15.165], [2.223, 2.782, 19.421], [7.504, 6.594, 19.884], [7.49, 3.904, 19.72], [5.802, 9.098, 23.106], [5.796, 2.596, 21.526], [0.594, 5.563, 18.041], [7.548, 4.997, 23.544], [9.317, 2.715, 19.389], [7.812, 4.783, 15.62], [0.543, 2.55, 23.484], [9.297, 3.847, 23.118], [5.766, 7.932, 19.275], [5.801, 5.317, 21.724], [3.935, 1.403, 19.744], [7.55, 6.436, 22.014], [4.132, 6.687, 19.908], [7.727, 0.456, 16.107], [2.304, 9.095, 23.107], [0.554, 6.43, 22.011], [7.558, 0.04, 18.199], [0.327, 5.809, 16.02], [2.309, 7.842, 21.522], [7.542, 2.554, 23.487], [4.057, 7.803, 23.48], [9.301, 5.32, 21.732], [2.523, 7.878, 19.416], [4.05, 1.184, 22.006], [2.395, 9.735, 14.373], [9.005, 3.83, 17.657], [7.453, 9.086, 19.617], [4.147, 9.148, 19.446], [0.558, 7.801, 23.478], [4.004, 3.862, 19.139], [2.301, 5.314, 21.721], [9.301, 9.099, 23.112], [9.306, 1.328, 17.882], [3.787, 3.154, 16.067], [0.551, 10.242, 23.537], [7.555, 5.255, 18.208], [7.527, 2.658, 16.279], [0.498, 4.052, 19.514], [2.298, 0.066, 21.718], [0.549, 1.182, 22.011], [2.299, 3.846, 23.114], [0.562, 6.985, 19.784], [5.802, 7.845, 21.522], [6.116, 2.253, 14.878], [1.051, 8.556, 13.043], [2.074, 1.584, 17.488], [4.05, 0.034, 18.028], [8.985, 1.556, 12.323], [6.768, 5.834, 14.322], [4.658, 3.473, 14.257], [7.427, 4.784, 12.744], [3.689, 10.46, 15.765], [6.171, 3.875, 17.534], [2.362, 6.551, 17.917], [9.258, 0.506, 14.139], [2.413, 7.93, 15.149], [0.692, 7.354, 14.753], [9.806, 4.386, 14.729], [5.821, 0.048, 15.186], [4.224, 5.198, 17.25], [4.968, 5.307, 15.002], [0.597, 1.461, 19.842], [9.226, 6.473, 18.019]]}, "structure_after_r2SCAN": {"cell_angstrom": [10.5, 10.5, 29.0], "elements": "O O O O O O Si O O O O Si O Si O O O O O O Si Si O O O Si O O Si Si O O Si O O O Si Si O O O Si O Si O Si O O O O O Si Si Si O O Si Si O Si O Si O Si O O O Si O O O Si O O O Hf O O O Hf Hf Hf O O O Hf Hf O O O O O O O O O O O Hf O O Hf O Hf O Hf O O Hf Hf O O Hf O O Hf Hf Hf O O O O O Hf Hf Hf O O O O O O Hf O O O Hf Hf O O Hf Hf O O O O O Sc O Sc Sc O O O O Y O Sc Y Y Y O O O", "tags": "10001101011011010100010001101011110100110100101110011000110110110010001012112222121121221212222111111221211221212112211222212111121221121112221211111111111111111111", "positions_angstrom": [[0.084, 5.461, 12.83], [0.661, 9.747, 8.432], [6.392, 0.08, 6.167], [7.056, 6.276, 8.057], [0.934, 0.575, 13.282], [6.562, 4.571, 9.985], [3.548, 4.322, 8.679], [1.485, 3.838, 17.073], [1.014, 5.761, 5.809], [2.61, 8.533, 10.364], [9.187, 9.09, 12.376], [2.032, 4.522, 6.108], [4.287, 7.088, 11.788], [6.548, 9.367, 10.187], [0.21, 8.219, 6.314], [8.668, 2.188, 9.741], [8.786, 9.761, 7.157], [3.663, 5.411, 9.853], [6.623, 9.384, 8.581], [3.448, 2.837, 9.326], [7.683, 5.137, 8.988], [3.844, 8.656, 11.468], [4.848, 4.446, 7.71], [6.923, 8.059, 6.232], [3.56, 4.6, 5.456], [10.272, 6.239, 9.776], [4.975, 4.488, 12.005], [0.083, 6.417, 8.22], [1.766, 9.775, 9.656], [8.781, 2.547, 8.181], [7.178, 8.1, 11.012], [2.553, 5.115, 12.26], [1.93, 2.697, 16.033], [3.589, 9.398, 12.886], [0.452, 0.403, 6.054], [0.806, 3.074, 12.106], [10.4, 6.648, 6.61], [6.131, 1.59, 6.734], [0.77, 5.066, 10.305], [7.63, 7.187, 13.534], [1.228, 3.154, 5.659], [1.039, 4.651, 11.833], [7.602, 1.926, 7.294], [0.953, 1.858, 6.62], [10.462, 7.621, 10.564], [5.069, 4.354, 6.103], [8.755, 5.783, 10.015], [5.022, 9.424, 10.675], [6.532, 2.406, 11.336], [2.431, 1.623, 7.23], [10.278, 2.245, 7.674], [1.517, 2.051, 13.176], [7.926, 1.567, 11.059], [3.51, 1.493, 8.422], [5.62, 2.829, 5.782], [5.017, 1.381, 7.888], [7.663, 8.435, 12.541], [6.482, 3.997, 11.494], [8.871, 6.285, 6.124], [3.869, 5.578, 11.437], [0.724, 10.087, 10.877], [7.275, 6.494, 6.465], [6.928, 9.673, 13.26], [0.124, 8.789, 11.662], [2.263, 4.556, 7.72], [8.531, 4.134, 8.049], [7.431, 0.117, 10.615], [10.399, 9.663, 6.986], [6.222, 5.468, 5.71], [3.064, 0.186, 9.231], [3.098, 2.132, 13.036], [7.186, 9.444, 7.046], [8.796, 2.281, 14.929], [3.683, 10.002, 23.063], [5.623, 1.249, 17.37], [8.759, 7.714, 19.003], [8.919, 2.356, 21.062], [7.179, 7.562, 23.018], [7.185, 10.005, 23.066], [5.43, 3.603, 22.646], [5.4, 2.578, 18.909], [7.182, 0.945, 21.541], [0.243, 10.015, 15.494], [7.146, 1.152, 19.445], [3.68, 2.309, 23.013], [0.113, 0.052, 17.416], [3.685, 6.19, 21.54], [8.932, -0.174, 21.252], [5.617, 6.392, 17.284], [3.679, 4.753, 23.071], [9.104, 9.329, 17.876], [1.925, 2.349, 21.061], [0.185, 4.749, 23.076], [8.927, 7.603, 21.06], [5.434, -0.174, 21.249], [5.511, 9.226, 17.183], [1.49, 9.323, 18.026], [1.057, 2.74, 14.66], [1.9, 2.666, 18.979], [7.178, 6.38, 19.404], [7.162, 3.72, 19.237], [5.434, 8.855, 22.638], [5.428, 2.353, 21.058], [0.089, 5.327, 17.589], [7.18, 4.754, 23.075], [8.969, 2.662, 19.004], [7.466, 4.61, 15.422], [0.175, 2.307, 23.016], [8.929, 3.604, 22.65], [5.39, 7.738, 18.817], [5.434, 5.074, 21.256], [3.629, 1.207, 19.317], [7.182, 6.193, 21.546], [3.774, 6.433, 19.398], [7.374, 0.208, 15.719], [1.936, 8.852, 22.639], [0.186, 6.187, 21.543], [7.192, -0.153, 17.831], [-0.071, 5.466, 15.52], [1.941, 7.598, 21.054], [7.174, 2.311, 23.019], [3.689, 7.56, 23.011], [8.933, 5.077, 21.264], [2.118, 7.621, 18.941], [3.682, 0.94, 21.538], [2.064, 9.564, 14.366], [8.953, 3.964, 17.441], [7.056, 8.875, 19.226], [3.75, 8.894, 18.98], [0.19, 7.558, 23.01], [3.649, 3.678, 18.726], [1.934, 5.071, 21.253], [8.933, 8.856, 22.644], [8.732, 1.376, 17.458], [3.45, 3.055, 15.733], [0.183, 9.998, 23.069], [7.242, 5.136, 17.694], [7.124, 2.385, 15.976], [0.245, 3.872, 19.232], [1.93, -0.177, 21.25], [0.181, 0.939, 21.543], [1.931, 3.603, 22.646], [0.144, 6.735, 19.328], [5.435, 7.602, 21.054], [5.822, 2.034, 14.505], [0.982, 8.291, 12.928], [1.795, 1.448, 17.108], [3.735, -0.123, 17.658], [8.836, 1.62, 12.342], [6.452, 5.714, 14.173], [4.374, 3.294, 13.977], [7.401, 4.535, 12.696], [3.419, 10.369, 15.575], [5.841, 3.704, 17.142], [1.93, 6.32, 17.45], [9.059, 0.315, 14.065], [2.265, 7.743, 15.072], [0.854, 6.722, 14.325], [9.256, 4.139, 14.115], [5.464, -0.194, 14.744], [3.842, 5.078, 16.924], [4.642, 5.178, 14.698], [0.207, 1.229, 19.297], [8.827, 6.518, 17.423]]}, "run_times": ["melt and quench of 2 cells with the learned potential PET-MAD, 64 runs (164 atoms): 2,066 to 5,312 s each on 4 vCPUs (AMD EPYC, Intel Xeon).", "r²SCAN relaxation, 128 runs (164 atoms): 88 to 698 s each on 16 vCPUs (AMD EPYC, Intel Xeon).", "HSE06 single point, 4 runs (164 atoms): 453 to 908 s each on 16 vCPUs (AMD EPYC, Intel Xeon)."]}